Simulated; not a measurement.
{"formula": "La9ScIn2", "space_group": "P4/mmm", "property": "orbital make-up of the electronic states", "method": {"name": "r²SCAN, with Löwdin's projections of the states", "program": "our DFT code", "known_error": "In our tests on 61 crystals, our DFT code and VASP agreed within 0.05 eV on a centre and 1 point on a share nine times in ten, but another choice of orbitals often changes a share by 10 to 60% of itself, and typically moves a centre by 0.1 eV, or by 0.3 for an early metal's d and 0.7 for a metal's p."}, "notes": ["Our DFT code projects the states on free atoms' orbitals, made orthogonal by Löwdin's method, and our own script averages over energy, so counts and shares are approximate."], "caution": "The crystal's structure or ground state is in some doubt; see the notes after the results.", "structure": {"cell": {"a": 5.089, "c": 15.372}, "sites": [["La", "1a", 0, 0, 0], ["La", "2e", 0, 0.5, 0.5], ["La", "2g", 0, 0, 0.3333], ["La", "4i", 0, 0.5, 0.1684], ["Sc", "1c", 0.5, 0.5, 0], ["In", "2h", 0.5, 0.5, 0.3363]], "relaxed_in": "r²SCAN", "starting_structure": "a calculated one from the Alexandria database"}, "values": {"filled_shells": null, "shares_at_the_fermi_level_percent": null}, "ground_state": {"method": "r²SCAN", "program": "our DFT code", "energy_above_hull_meV_per_atom": 30, "magnetic_order": "antiferromagnetic"}, "notes_on_the_results": {"notes": ["A run for this analysis departs from the ground state's: a moment differs by 0.24 μB. So one of the two isn't converged, or they are in different states. For that reason its figures, which follow, don't count as the crystal's values. Filled states per atom, of the shells that this analysis covers, with their centre, and in brackets their mean energies around the 10% and the 90% mark: La 5d, 2.3 electrons at −0.97 eV (−2.75 to −0.21); La 4f, 0.1 electrons at −0.67 eV (−1.75 to −0.10); Sc 3d, 1.5 electrons at −0.66 eV (−1.34 to −0.13); In 5s, 1.2 electrons at −5.18 eV (−5.51 to −4.42); In 5p, 2.1 electrons at −1.23 eV (−2.04 to −0.36). Energies are from the Fermi level, and states are counted down to −12 eV, or −17 for La 5d, Sc 3d, In 5s and In 5p. A shell may have gaps between its marks, and a little weight in a distant band can pull either one far out. The d shells of La and Sc are wide enough to take in part of their neighbours' states, so their counts can be too high. The f shell of La is empty in the free atom, so what is counted in it is mixed in from other states, and depends much on the projection.", "A run for this analysis departs from the ground state's: a moment differs by 0.24 μB. So one of the two isn't converged, or they are in different states. For that reason its figures, which follow, don't count as the crystal's values. States at the Fermi level, per eV and per atom of each element: La 5d 0.969, La 4f 0.098, Sc 3d 0.942, In 5s 0.019 and In 5p 0.410. So the states there are 71% La 5d, 7% La 4f, 8% Sc 3d, 7% In 5p and 8% in other orbitals. The d shells of La and Sc are wide enough to take in part of their neighbours' states, so their shares can be too high. The f shell of La is empty in the free atom, so its share depends much on the projection. All the states, of both spins, per eV and atom: 1.029 at the Fermi level. Below it they average 1.199 over 0.3 eV and 1.370 over 1.5 eV, and above it 1.359 and 1.584. Within 1.5 eV of the Fermi level, and averaged over about 0.1 eV, that density is highest (2.13) at +1.05 eV. It is lowest (0.91) at the lower end of that range.", "The remaining notes are on the crystal's structure and ground state.", "DFT often gives a metal weak moments that the real one lacks, so this one's may not be real."]}, "run_times": {"this_property": ["Our DFT code, r²SCAN single point with density of states, 4 runs (12 atoms, 845-point k-mesh for the density of states, spin-polarised): from 3.4 min (147 k-points) to 8.8 min (484 k-points) on 16 vCPUs (AMD EPYC), summing to 24 min."]}}